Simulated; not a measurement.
{"formula": "Pb2MgWO6", "space_group": "Pnma", "property": "Bader charges", "method": {"name": "r²SCAN, with Bader's analysis of the density", "program": "our DFT code", "known_error": "In our tests on over 100 crystals, our DFT code's and VASP's mean charges of an element differed by 0.01 e in the median, and by about 0.3 e at most, in perchlorates, where our DFT code's match a calculation with all the electrons."}, "notes": ["Sites are numbered by element in the order of the structure's list, and are given only where an element's atoms differ by 0.05 e or more.", "A Bader charge is not an oxidation state: in a salt it's usually smaller, and in an alloy it also counts how the atoms share the space.", "Our own script averages the atoms' charges, and gives any maximum of the density on a bond between two like atoms of a non-metal or metalloid to those atoms.", "The values leave out spin–orbit coupling.", "The remaining notes are on the crystal's structure and ground state.", "The gap in r²SCAN is typically 20 to 30% too narrow, by our tests."], "values": {"mean_charges_e": {"Pb": 1.43, "Mg": 1.77, "W": 3.1, "O": -1.29}, "charges_of_unlike_sites_e": {"O1": -1.27, "O2": -1.21, "O3": -1.36, "O4": -1.3, "O5": -1.3}, "mean_basin_volumes_Å3": {"Pb": 19.8, "Mg": 4.7, "W": 8.6, "O": 12.9}}, "structure": {"cell": {"a": 11.493, "b": 7.916, "c": 5.738}, "sites": [["Pb", "8d", 0.1473, 0.0067, 0.2093], ["Mg", "4c", 0.3789, 0.25, 0.2462], ["W", "4c", 0.1135, 0.25, 0.7434], ["O", "4c", 0.0026, 0.25, 0.9845], ["O", "4c", 0.01, 0.25, 0.5055], ["O", "4c", 0.2358, 0.25, 0.0275], ["O", "4c", 0.2501, 0.25, 0.5406], ["O", "8d", 0.1341, 0.0102, 0.7732]], "relaxed_in": "r²SCAN", "starting_structure": "a measured one from the Crystallography Open Database"}, "ground_state": {"method": "r²SCAN", "program": "our DFT code", "energy_above_hull_meV_per_atom": 0, "magnetic_order": "none"}, "run_times": {"this_property": ["Our DFT code, r²SCAN single point with Bader charges (40 atoms, 80 k-points): 29 s on 16 vCPUs (AMD EPYC)."]}}